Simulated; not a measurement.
{"formula": "GaAlO3", "space_group": "C2/m", "property": "point defect", "of": {"defect": "Ga on Al's site"}, "method": {"name": "r²SCAN supercell at one k-point, searched from several starting structures in PBEsol, corrected for its size, and set against HSE06's band edges, with the energies of the states that are stable or nearly so from a larger supercell of 190 atoms", "program": "VASP 6.6.1, with our DFT code for the band edges and the permittivity, and pydefect 0.10.1 for the correction", "known_error": "This sort of defect wasn't checked systematically, but donors' levels deeper than 0.1 eV were 0.4 eV from measured ones on average, and anion vacancies' 0.6 eV; formation energies were 0.5 eV off for Schottky and Frenkel pairs, nearly all in halides, and a like calculation of neutral oxygen vacancies was 0.8 eV off; those tests had no larger supercell."}, "notes": ["Charges from +2 to −2 were calculated, in a supercell of 100 atoms whose images lie 10.3 Å apart. There, at one mean-value k-point, away from Γ, VASP relaxed 35 defect structures with PBEsol, and then, with r²SCAN, the best at each charge that the defect held. A relaxation stops, often at its first step in the second functional, once it is predicted to gain under 4 meV more in the first or 8 meV in the second, and that gain is counted. One that runs out of steps may have up to 50 meV left. The size correction (after Kumagai and Oba) uses a static permittivity of 8.4 to 11.1 by axis.", "O₂ is taken as no richer than at 1000 K and 1 bar, and all else is at 0 K.", "An electron that might trap itself beside it wasn't sought. Only the nearest neighbours are listed, so longer bonds may be left out. HSE06 often makes so wide a gap too narrow, by a few tenths of an eV or, in the widest, by over 2 eV, so levels may lie further from one edge or both than is given, and one just inside the true gap may be missed. The edges' error also passes into the formation energies of charged states, and of those with a shallow or localised carrier.", "The remaining notes are on the crystal's structure and ground state.", "The gap in r²SCAN is typically 20 to 30% too narrow, by our tests."], "caution": "Some of these results are doubtful; see the notes after them.", "structure": {"cell": {"a": 12.003, "b": 2.954, "c": 5.724, "beta": 104.26}, "sites": [["Ga", "4i", 0.0915, 0, 0.2969], ["Al", "4i", 0.3399, 0, 0.1816], ["O", "4i", 0.1651, 0, 0.6174], ["O", "4i", 0.1751, 0, 0.0611], ["O", "4i", 0.4988, 0, 0.2409]], "relaxed_in": "r²SCAN", "starting_structure": "an ordered model of a disordered alloy, made by putting other elements into a structure from the Materials Project or the Crystallography Open Database and relaxing it with the learned potential PET-OMat"}, "values": {"host_band_gap_eV": 5.14, "stable_charges": [0], "transition_levels": [], "formation_energy_with_fermi_level_at_valence_band_top_eV": {"0": 0.15}, "formation_energy_with_fermi_level_in_mid_gap_eV": 0.15, "growth_for_these_energies": {"favours_the_defect": "most", "chemical_potentials_from_elements_at_0_K_eV": {"Ga": -0.18, "Al": -3.23}, "in_equilibrium_with": ["solid Al₂O₃ from the Materials Project", "solid Ga₂O₃ from the Materials Project"]}}, "ground_state": {"method": "r²SCAN", "program": "our DFT code", "energy_above_hull_meV_per_atom": 2, "magnetic_order": "none"}, "notes_on_the_results": {"notes": ["Aligned by the mean electrostatic potential, HSE06's valence-band top lies 0.88 eV below r²SCAN's, and its conduction-band bottom 0.28 eV above r²SCAN's, whose gap is 3.97 eV with the supercell's settings. Unless it is said below, a deep level stays put while those edges move, so its depth changes by that edge's shift.", "With r²SCAN, VASP also relaxed the states that are stable or nearly so in a larger supercell, of 190 atoms whose images lie 13.1 Å apart, and corrected them likewise. That changed their energies by 0.00 eV at +1 with the hole trapped and −0.01 eV at 0. The results include those changes, while the structures, the relaxation that follows a capture and any other state's energy are the first cell's. Counting from the valence-band top, the first cell alone gave (+1/0) at 0.63 eV. Not all of that is settled.", "At a charge of 0, it has 6 O at 1.91 to 2.07 Å, where Al had 6 O at 1.85 to 2.01 Å. At a charge of +1 the defect has the localised hole. 76% of its orbital is on one O. The O's bond to Ga, of 1.83 Å, lengthens by 0.11 Å, and its 2 bonds to Al, of 1.88 Å, lengthen by 0.12 Å.", "These energies put the crystal 2 meV per atom above its competing phases of other formulas, which is within the functional's error, so it is taken as level with them, which narrows the chemical potentials' range or fixes them.", "The following capture's numbers are only for information, and aren't settled, since the energy of one of its two charges isn't. At a charge of +1 the defect can capture an electron from the conduction-band bottom, which frees 4.52 eV. The atoms then move, by 2.0 amu^½ Å in mass-weighted distance, and give 1.22 eV to phonons, so the emission peaks at 3.29 eV. Of that relaxation, 0.36 eV is the correction for the cell's size, mostly for the ions' polarisation beyond it. The motion and its forces are only those within the cell. By the forces that set off that motion, the phonons' mean energy is 65 meV, and so the Huang–Rhys factor is 19. That makes the band 0.66 eV wide at half its height in the cold, and 0.72 eV at 300 K. The two states' parabolas cross 2.2 eV up, which is the classical barrier to capture without light. Any error in HSE06's gap passes into these energies.", "A hole traps itself beside it by 0.62 eV, and in the perfect crystal by 0.63 eV, so the defect hardly binds it, and the energy and levels at a charge of +1 aren't counted.", "These numbers aren't settled, and are only for information. With the Fermi level at the valence-band top, the formation energy came out at 1.26 eV at a charge of +2 and −0.47 eV at +1. A localised carrier's energy is from an orbital of the distorted cell without it, and moves with its band edge from r²SCAN to HSE06. Counted from the valence-band top, the runs put the level (+1/0) at 0.62 eV."]}, "run_times": {"this_property": ["Our DFT code, r²SCAN single point (10 atoms, 96 k-points): 6 s on 4 vCPUs (AMD EPYC).", "Our DFT code, HSE06 single point with band energies (10 atoms, 80 k-points, bands at 3 k-points): 32 s on 16 vCPUs (AMD EPYC).", "Our DFT code, r²SCAN single point with band energies (10 atoms, 200 k-points, bands at 4 k-points): 9 s on 4 vCPUs (AMD EPYC).", "Our DFT code, r²SCAN DFPT Γ-point phonons, permittivity and Born charges with their ground state (10 atoms, 96 k-points, further k-points of its own for the field's response): 14 s on 16 vCPUs (AMD EPYC).", "pydefect, finite-size charge corrections, 39 runs: 2 to 7 s each on 4 vCPUs, summing to 1.7 min.", "Its runs, timed or not, include those on the perfect crystal, and any on an element, but not those behind its hull of competing phases."]}}